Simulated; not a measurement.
{"formula": "Cu2SiS3", "space_group": "Cc", "property": "lattice thermal conductivity", "of": {"temperature_K": 300}, "method": {"name": "the phonons' Boltzmann equation with three-phonon, four-phonon and isotope scattering, and wave-like tunnelling between branches, on forces from r²SCAN", "program": "The DFT code, phono3py 4.13 and FourPhonon 1.3, with our own scripts for the force constants", "known_error": "In our test of r²SCAN near 300 K on 44 crystals that are bonded in three dimensions, it lay typically 13% above single crystals' measured values and 50% above polycrystals', and one in ten was off by a factor of 2."}, "notes": ["The crystal is taken as perfectly ordered, and any mixing of its elements on one kind of site, as in a solid solution, would usually lower the conductivity, and greatly if their masses differ widely.", "The conductivity is a mean over directions, for the perfect lattice as it is at 0 K, whether or not that survives to this temperature.", "The force constants were fitted to the forces in 142 randomly displaced supercells, with Born charges found by perturbation theory with r²SCAN.", "The strongest bonds set the cubic forces' share, which says little of a loosely held atom.", "The carriers' medians are weighted by the heat that each mode carries, and that of the free path needn't be the product of the other two. These medians follow whichever modes still carry the heat, so more scattering can raise them.", "Branches are counted from the lowest at each wavevector.", "The phonons' mesh has 810 wavevectors, and a listed mode's share of the heat is that of all its equivalent wavevectors together. The modes nearest Γ also stand for the longer waves that the mesh misses, so their shares, and those of the lowest frequencies, depend on the mesh.", "Tunnelling between branches is in the conductivity, and is left out of the shares of the heat and of the medians.", "The grains' walls are taken to scatter every phonon. The values by axis within one grain have the bulk crystal's tunnelling.", "An element's sites are numbered in the order in which the structure lists them.", "Wavevectors q are in the reciprocal axes of the conventional cell.", "The remaining notes are on the crystal's structure and ground state.", "r²SCAN puts Cu's and Ag's filled d levels too high, so such a compound's gap is typically 0.6 to 1.1 eV too narrow, and can close."], "values": {"conductivity_W_per_m_K": 4.6, "conductivity_by_axis_W_per_m_K": {"a": 4.9, "b": 4.3, "c": 4.8}, "principal_conductivities_W_per_m_K": [4.3, 4.4, 5.1], "isotopically_pure_conductivity_W_per_m_K": 4.6, "conductivity_in_100_nm_grains_W_per_m_K": 2.0, "conductivity_by_axis_within_one_100_nm_grain_W_per_m_K": {"a": 2.1, "b": 1.9, "c": 2.1}, "frequency_below_which_heat_is_carried_in_100_nm_grains_cm-1": {"50%": 49, "90%": 78}, "percent_of_heat_by_the_lowest_three_branches_in_100_nm_grains": 88, "lattice_thermal_diffusivity_mm2_per_s": 2.2, "isochoric_heat_capacity_MJ_per_m3_K": 2.07, "heat_carriers": {"median_free_path_nm": 130, "median_speed_km_per_s": 3.0, "median_lifetime_ps": 37, "percent_of_heat_capacity_that_carries_half_the_heat": 0.2}, "frequency_below_which_heat_is_carried_cm-1": {"50%": 37, "90%": 62}, "percent_of_heat_by_frequency_cm-1": {"0 to 20": 13, "20 to 30": 21, "30 to 40": 27, "40 to 50": 16, "50 to 60": 11, "60 to 70": 6, "70 to 80": 2, "over 80": 4}, "percent_of_heat_by_branch": {"1": 40, "2": 36, "3": 19, "4": 1, "5": 1, "6": 0, "7 to 36": 4}, "modes_that_carry_the_most_heat": [{"branch": 2, "at": "q = (1/9, 0, 0)", "equivalent_wavevectors": 2, "frequency_cm-1": 18, "speed_km_per_s": 3.0, "lifetime_ps": 200, "percent_of_heat": 3.6}, {"branch": 2, "at": "q = (0, 1/5, 0)", "equivalent_wavevectors": 2, "frequency_cm-1": 22, "speed_km_per_s": 3.6, "lifetime_ps": 130, "percent_of_heat": 3.3}, {"branch": 3, "at": "q = (0, 1/5, 0)", "equivalent_wavevectors": 2, "frequency_cm-1": 36, "speed_km_per_s": 5.8, "lifetime_ps": 47, "percent_of_heat": 3.3}, {"branch": 1, "at": "q = (1/9, 1/5, 0)", "equivalent_wavevectors": 4, "frequency_cm-1": 25, "speed_km_per_s": 3.4, "lifetime_ps": 80, "percent_of_heat": 3.2}, {"branch": 1, "at": "q = (0, 1/5, 1/9)", "equivalent_wavevectors": 4, "frequency_cm-1": 24, "speed_km_per_s": 3.3, "lifetime_ps": 83, "percent_of_heat": 3.0}, {"branch": 1, "at": "q = (1/9, 0, 0)", "equivalent_wavevectors": 2, "frequency_cm-1": 17, "speed_km_per_s": 3.0, "lifetime_ps": 160, "percent_of_heat": 2.8}, {"branch": 1, "at": "q = (1/9, 1/5, −1/9)", "equivalent_wavevectors": 4, "frequency_cm-1": 26, "speed_km_per_s": 2.8, "lifetime_ps": 110, "percent_of_heat": 2.8}, {"branch": 1, "at": "q = (1/9, 0, −1/9)", "equivalent_wavevectors": 2, "frequency_cm-1": 25, "speed_km_per_s": 3.4, "lifetime_ps": 120, "percent_of_heat": 2.8}], "heat_capacity_weighted_anharmonic_linewidth_percent_of_frequency": 3.8, "cubic_forces_at_classical_thermal_displacements_percent_of_harmonic": 20, "four_phonon_percent_of_heat_carrying_phonons_scattering": 13, "tunnelling_percent_of_conductivity": 3}, "measured": ["Measured: thermal conductivity 1.2 W/(m K) (low-temperature allotrope, polycrystal, 298 K)."], "structure": {"cell": {"a": 6.308, "b": 11.103, "c": 6.288, "beta": 108.32}, "sites": [["Cu", "4a", 0, 0.0875, 0], ["Cu", "4a", 0, 0.2549, 0.4969], ["Si", "4a", 0.0215, 0.4152, 0.0197], ["S", "4a", 0.3716, 0.4158, 0.1168], ["S", "4a", 0.3821, 0.2387, 0.6171], ["S", "4a", 0.387, 0.0758, 0.1442]], "relaxed_in": "r²SCAN", "starting_structure": "a calculated one from the Materials Project"}, "ground_state": {"method": "r²SCAN", "program": "dft", "energy_above_hull_meV_per_atom": 6, "magnetic_order": "none"}, "notes_on_the_results": {"notes": ["The direction of the lowest principal value lies along b.", "The conductivity would be 14% higher without four-phonon scattering, and unchanged in the relaxation-time approximation.", "Our own correction for the longest sound waves, which phono3py's mesh samples poorly, gives 21% of the conductivity.", "Tunnelling isn't calculated again for the mean values without four-phonon scattering, with one isotope of each element and in grains, but is held at 0.16 W/(m K).", "By the fitted force constants, the lowest optical mode at Γ is 70 cm⁻¹, moving the atoms mostly along a, with 81% of its kinetic energy on Cu (43% on Cu2 and 38% on Cu1) and 17% on S; and the lowest mode of the waves that double the cell, at q = (0, 0, 1/2), is 56 cm⁻¹, moving the atoms mostly along a, with 69% of its kinetic energy on Cu (37% on Cu2 and 32% on Cu1) and 26% on S.", "A separate calculation of its harmonic spectrum, by frozen waves, found no imaginary mode at its own wavevectors."]}, "run_times": {"this_property": ["Drawing of randomly displaced supercells: 2 s on 4 vCPUs (AMD EPYC).", "r²SCAN single point, 116 runs: from 9 s (48 atoms, 2×2×2 k-mesh) to 24 s (60 atoms, 16 k-points) on 16 vCPUs (AMD EPYC), summing to 28 min.", "r²SCAN single point, 30 runs (36 atoms): from 16 s (9 k-points) to 32 s (12 k-points) on 4 vCPUs (AMD EPYC), summing to 13 min.", "r²SCAN DFPT permittivity and Born charges with their ground state (12 atoms, 80 k-points, further k-points of its own for the field's response): 5 s on one H100 GPU.", "phono3py and FourPhonon, phonon Boltzmann transport with three-phonon scattering and randomly sampled four-phonon processes, after a fit of force constants to given forces (12 atoms, 810 three-phonon q-points): 7.9 min on 16 vCPUs (AMD EPYC).", "Together these used 10 vCPU-hours and 5 s of an H100."]}}